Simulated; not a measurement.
{"material": "amorphous SiO₂/largely crystalline HfO₂ with an oxide layer of 75% P and 25% La", "family": "dipole layers between amorphous silica and largely crystalline hafnia", "design": {"dopant": "La", "codopant": "P", "share": 75}, "added_cations_1e14_per_cm2": {"La": 1.81, "P": 5.44}, "method": "Learned potentials made this structure. NEP89 quenched the two films, and PET-MAD relaxed them, and then, with every mass set to 25 u, melted the middle of the stack at 5000 K, held it at 3200 K for 4.5 ps, cooled it to 1400 K in 9 ps and then to 100 K, and relaxed it. r²SCAN at 500 eV (PAW, Γ point, dipole correction) then relaxed it for up to 12 steps, towards 0.12 eV/Å. Atoms tagged 0 stayed where the potentials put them, and those tagged 2 moved as one body. The undoped stacks' and crystalline oxides' values were calculated beforehand in the DFT code, with the same PAW files. A threshold shift is the vacuum step of a blank, which is the same stack with a layer of HfO₂, less this stack's. In trials with P alone, no chain of bonds joined the silica to the hafnia in 3 of 16 cells. The shift of such a cell is that of two separate faces with the oxide between them, and not of a bonded gate stack.", "check_against_measurements": "This method missed its check: for six elements, differences between mean shifts were 0.32 V off, where 0.25 was allowed and predicting no change gives 0.44. That supports a large change's direction, and not its size. The other quantities are unchecked. No measured shift was compared for P.", "limits": "There is no silicon channel, gate metal or fixed charge, and the layer was put at the interface by hand. The potentials have no explicit long-range electrostatics. PET-MAD's energies favour large dipoles more than r²SCAN's do, so it probably exaggerates differences between layers. The slab's free faces can set its gap. The melt's height is fixed by an assumed volume for each oxide, which the added thickness mostly repeats.", "note": "This is one small glass. Its step scatters from glass to glass by 0.6 to 1.2 V, depending on the layer, so only the mean of many is a prediction. A state's shares are as the DFT code divides it among the atoms, and another division would give other shares.", "zero_of_the_shifts": "The blank only adds HfO₂ to HfO₂, which should shift nothing, yet its vacuum step lies 0.26 ± 0.05 V from that of the stack with no layer, for an unknown cause. So the zero of these shifts is unsure by about that much, and those from the blank were mostly more negative than the measured ones.", "threshold_shift_of_all_cells_V": {"mean": -0.51, "standard_error": 0.103, "cells": 127, "mean_from_the_stack_with_no_layer": -0.246}, "r2SCAN": {"vacuum_step_hafnia_less_silica_eV": 0.069, "slab_gap_eV": 3.926, "highest_filled_state_shares": {"O": 0.95, "Si": 0.0, "Hf": 0.05, "P": 0.0, "La": 0.0}, "lowest_empty_state_shares": {"O": 0.68, "Si": 0.31, "Hf": 0.0, "P": 0.0, "La": 0.01}, "threshold_shift_V": -2.072, "largest_force_left_eV_per_angstrom": 0.08, "dopants": {"La": {"effective_coordination_number": 5.19, "oxygen_bond_angstrom": 2.38, "share_of_its_oxygens_on_Si": 0.0, "share_of_its_oxygens_on_Hf": 0.36}, "P": {"effective_coordination_number": 3.93, "oxygen_bond_angstrom": 1.536, "share_of_its_oxygens_on_Si": 0.0, "share_of_its_oxygens_on_Hf": 0.59}}, "Si_O_Si_bridges": 48, "oxygens_on_one_Si": 0, "O_O_bonds": 0}, "structure_from_the_learned_potentials": {"cell_angstrom": [10.5, 10.5, 31.0], "elements": "O O Si O Si Si Si O O O O Si O O O O O O O Si O Si O Si O Si Si O O Si O Si O O O O O Si O O Si O Si Si O O Si O O O O Si Si O O O Si O Si O O O O O O O O Si O Si Si O Hf O O Hf O Hf O O Hf O Hf O O O O O Hf Hf O O Hf O O O O Hf O O Hf O O O O O O O Hf Hf O O O O Hf O Hf O Hf Hf O O Hf Hf Hf O O Hf O O Hf O Hf O O O O Hf O Hf O O O O O O P O O O O O O La La O P O O P P O P O O O O O O P", "tags": "01110001101101101001010101101101101111000100010111111011000110001001110122111111122221211221121121211211112212212122222112221121222221112211212111111111111111111111111111", "positions_angstrom": [[1.367, 3.552, 9.293], [1.559, 4.842, 11.716], [6.824, 4.955, 9.803], [4.996, 4.235, 12.608], [2.68, 0.043, 7.498], [1.785, 3.06, 7.797], [7.221, 2.867, 6.182], [4.317, 9.607, 13.172], [8.763, 8.807, 11.067], [1.906, 1.447, 7.73], [6.188, 9.616, 11.52], [3.93, 8.141, 12.57], [5.672, 4.278, 8.885], [0.242, 8.854, 14.096], [4.99, 6.961, 12.949], [3.459, 10.0, 8.844], [3.14, 2.636, 13.427], [0.466, 3.497, 6.872], [2.461, 7.602, 8.824], [1.566, 2.314, 13.335], [6.526, 1.433, 5.781], [0.978, 7.636, 13.294], [8.234, 2.994, 7.534], [7.604, 9.904, 10.799], [9.153, 5.465, 6.804], [5.738, 5.666, 12.363], [7.982, 1.185, 13.075], [6.089, 9.77, 7.015], [8.089, 0.817, 11.482], [5.466, 0.081, 12.622], [8.081, 5.749, 9.123], [10.376, 8.996, 11.041], [1.171, 2.317, 11.733], [5.876, 3.805, 6.395], [1.239, 0.92, 14.066], [0.486, 7.675, 11.739], [5.993, 5.963, 10.786], [1.851, 3.496, 10.817], [10.291, 7.312, 8.117], [7.688, 7.738, 7.592], [4.943, 3.433, 7.706], [9.189, 0.557, 13.946], [8.811, 6.591, 7.925], [9.366, 3.856, 6.652], [3.839, 0.305, 6.35], [3.727, 8.296, 10.974], [5.399, 0.698, 6.747], [3.445, 3.219, 10.815], [9.55, 4.674, 12.237], [7.197, 5.353, 13.038], [2.567, 7.735, 13.3], [0.476, 4.846, 12.942], [8.045, 4.153, 12.326], [5.242, 8.067, 8.805], [7.474, 3.854, 10.839], [0.703, 3.568, 13.958], [3.756, 8.474, 9.376], [8.5, 3.417, 5.262], [6.584, 8.789, 8.182], [4.982, 1.501, 11.996], [0.528, 6.181, 13.849], [1.533, 9.385, 7.202], [3.312, 3.668, 7.495], [7.314, 9.8, 9.231], [6.619, 0.538, 13.673], [0.505, 9.265, 9.594], [5.182, 1.82, 7.937], [0.108, 10.375, 13.562], [8.012, 2.807, 13.268], [4.197, 2.896, 12.22], [1.046, 8.33, 8.38], [0.252, 10.274, 11.954], [8.452, 9.556, 24.203], [4.954, 0.491, 25.73], [7.987, 2.903, 18.433], [1.465, 3.239, 20.554], [1.555, 9.676, 22.16], [4.893, 3.602, 20.251], [8.443, 4.597, 22.11], [5.24, 8.788, 18.325], [10.266, 0.369, 21.551], [10.2, 5.423, 23.922], [1.448, 4.304, 24.207], [3.202, 0.168, 23.919], [3.2, 5.415, 23.912], [8.444, 7.055, 21.64], [10.202, 0.173, 23.911], [3.439, 2.184, 20.548], [8.285, 3.516, 20.387], [6.702, 6.891, 25.304], [1.45, 0.49, 25.732], [5.086, 3.659, 18.159], [8.43, 8.52, 20.241], [1.448, 2.932, 25.681], [6.451, 4.151, 16.055], [2.034, 8.297, 16.024], [4.947, 2.933, 25.685], [7.162, 1.084, 18.528], [3.2, 2.889, 23.725], [2.086, 7.453, 18.311], [6.881, 0.676, 21.757], [8.449, 5.743, 25.738], [1.395, 6.921, 21.37], [8.678, 1.767, 21.378], [1.244, 4.421, 22.079], [5.281, 6.346, 17.876], [10.201, 8.146, 23.724], [6.701, 8.144, 23.72], [6.514, 6.084, 21.782], [10.202, 6.893, 25.309], [4.951, 5.742, 25.726], [6.341, 2.122, 20.344], [10.202, 2.897, 23.724], [7.133, 10.173, 19.992], [3.202, 6.888, 25.3], [3.201, 8.141, 23.716], [10.203, 1.64, 25.305], [6.703, 0.172, 23.913], [6.702, 1.638, 25.309], [3.098, 0.551, 21.701], [6.826, 1.133, 16.426], [8.452, 0.49, 25.731], [1.451, 9.555, 24.203], [3.202, 1.638, 25.309], [10.239, 5.863, 21.526], [5.014, 10.487, 22.149], [8.451, 8.185, 25.677], [3.085, 7.858, 21.503], [4.95, 8.183, 25.674], [8.453, 2.932, 25.679], [4.951, 4.3, 24.206], [6.702, 5.419, 23.915], [8.452, 4.307, 24.209], [2.887, 4.425, 19.522], [0.257, 1.67, 19.563], [10.105, 9.528, 20.18], [1.454, 8.183, 25.675], [4.953, 9.554, 24.203], [5.074, 4.414, 22.041], [3.286, 5.68, 18.058], [1.453, 5.742, 25.733], [8.409, 9.818, 22.114], [6.696, 2.893, 23.728], [1.326, 1.663, 21.819], [1.623, 5.795, 16.699], [4.672, 2.41, 16.001], [10.464, 1.188, 18.082], [10.353, 7.604, 17.057], [4.498, 10.443, 15.842], [1.058, 0.229, 17.678], [8.214, 8.084, 18.139], [3.236, 9.583, 20.34], [8.838, 5.665, 17.395], [8.713, 3.633, 16.327], [3.122, 9.734, 17.855], [6.484, 7.384, 19.993], [9.236, 6.972, 18.022], [4.014, 6.992, 19.714], [5.079, 0.961, 18.037], [5.106, 3.829, 16.631], [5.282, 1.025, 16.486], [10.166, 4.295, 20.114], [1.387, 7.292, 16.917], [3.937, 4.738, 16.304], [6.688, 4.776, 20.172], [9.07, 0.512, 18.051], [10.46, 2.42, 17.171], [4.86, 7.098, 22.071], [9.769, 6.839, 19.466], [5.34, 7.439, 18.961]]}, "structure_after_r2SCAN": {"cell_angstrom": [10.5, 10.5, 31.0], "elements": "O O Si O Si Si Si O O O O Si O O O O O O O Si O Si O Si O Si Si O O Si O Si O O O O O Si O O Si O Si Si O O Si O O O O Si Si O O O Si O Si O O O O O O O O Si O Si Si O Hf O O Hf O Hf O O Hf O Hf O O O O O Hf Hf O O Hf O O O O Hf O O Hf O O O O O O O Hf Hf O O O O Hf O Hf O Hf Hf O O Hf Hf Hf O O Hf O O Hf O Hf O O O O Hf O Hf O O O O O O P O O O O O O La La O P O O P P O P O O O O O O P", "tags": "01110001101101101001010101101101101111000100010111111011000110001001110122111111122221211221121121211211112212212122222112221121222221112211212111111111111111111111111111", "positions_angstrom": [[1.367, 3.552, 9.293], [1.596, 4.817, 11.72], [6.826, 4.96, 9.808], [4.988, 4.292, 12.572], [2.68, 0.043, 7.498], [1.785, 3.06, 7.797], [7.221, 2.867, 6.182], [4.371, 9.668, 13.19], [8.793, 8.802, 11.06], [1.906, 1.447, 7.73], [6.234, 9.644, 11.538], [3.988, 8.202, 12.577], [5.672, 4.278, 8.885], [0.361, 8.857, 14.167], [5.05, 7.023, 12.928], [3.459, 10.0, 8.844], [3.191, 2.649, 13.416], [0.466, 3.497, 6.872], [2.461, 7.602, 8.824], [1.628, 2.307, 13.327], [6.526, 1.433, 5.781], [1.041, 7.638, 13.318], [8.234, 2.994, 7.534], [7.639, 9.907, 10.795], [9.153, 5.465, 6.804], [5.763, 5.707, 12.352], [8.075, 1.206, 13.04], [6.089, 9.77, 7.015], [8.168, 0.81, 11.448], [5.541, 0.124, 12.648], [8.081, 5.749, 9.123], [10.405, 8.976, 11.058], [1.203, 2.302, 11.736], [5.876, 3.805, 6.395], [1.31, 0.924, 14.074], [0.488, 7.654, 11.777], [5.999, 5.984, 10.765], [1.879, 3.479, 10.814], [10.291, 7.312, 8.117], [7.688, 7.738, 7.592], [4.943, 3.433, 7.706], [9.285, 0.577, 13.908], [8.811, 6.591, 7.925], [9.366, 3.856, 6.652], [3.839, 0.305, 6.35], [3.752, 8.353, 10.976], [5.399, 0.698, 6.747], [3.47, 3.187, 10.797], [9.59, 4.736, 12.264], [7.214, 5.375, 13.014], [2.618, 7.784, 13.268], [0.524, 4.852, 12.955], [8.087, 4.187, 12.329], [5.242, 8.067, 8.805], [7.512, 3.884, 10.834], [0.745, 3.552, 13.968], [3.756, 8.474, 9.376], [8.5, 3.417, 5.262], [6.584, 8.789, 8.182], [5.072, 1.548, 12.01], [0.658, 6.166, 13.879], [1.533, 9.385, 7.202], [3.312, 3.668, 7.495], [7.314, 9.8, 9.231], [6.725, 0.563, 13.665], [0.505, 9.265, 9.594], [5.182, 1.82, 7.937], [0.193, 10.357, 13.581], [8.094, 2.812, 13.187], [4.245, 2.922, 12.209], [1.046, 8.33, 8.38], [0.338, 10.229, 11.974], [9.525, 8.946, 24.389], [6.027, -0.119, 25.916], [9.025, 2.356, 18.622], [2.534, 2.709, 20.708], [2.643, 9.105, 22.351], [5.96, 3.07, 20.423], [9.51, 4.024, 22.306], [6.314, 8.34, 18.594], [11.329, -0.178, 21.8], [11.272, 4.813, 24.107], [2.52, 3.694, 24.393], [4.275, -0.442, 24.104], [4.273, 4.805, 24.098], [9.528, 6.492, 21.823], [11.275, -0.437, 24.096], [4.519, 1.66, 20.75], [9.358, 2.958, 20.592], [7.774, 6.281, 25.489], [2.522, -0.12, 25.917], [6.09, 3.29, 18.294], [9.512, 7.995, 20.444], [2.52, 2.322, 25.867], [7.521, 3.664, 16.188], [3.048, 7.778, 16.079], [6.019, 2.323, 25.871], [8.225, 0.531, 18.686], [4.272, 2.279, 23.911], [3.236, 6.963, 18.392], [7.941, 0.122, 21.941], [9.521, 5.133, 25.923], [2.48, 6.348, 21.564], [9.75, 1.21, 21.583], [2.311, 3.84, 22.264], [6.36, 5.928, 18.003], [11.273, 7.536, 23.91], [7.773, 7.534, 23.906], [7.587, 5.537, 21.977], [11.274, 6.283, 25.495], [6.024, 5.132, 25.912], [7.405, 1.581, 20.535], [11.275, 2.287, 23.909], [8.224, 9.652, 20.167], [4.274, 6.278, 25.486], [4.274, 7.531, 23.902], [11.275, 1.03, 25.491], [7.775, -0.438, 24.099], [7.774, 1.028, 25.494], [4.172, 0.009, 21.887], [7.832, 0.591, 16.571], [9.525, -0.12, 25.917], [2.524, 8.945, 24.388], [4.274, 1.028, 25.495], [11.309, 5.305, 21.746], [6.084, 9.915, 22.328], [9.523, 7.575, 25.862], [4.145, 7.314, 21.679], [6.023, 7.573, 25.86], [9.526, 2.322, 25.864], [6.023, 3.69, 24.392], [7.774, 4.809, 24.101], [9.524, 3.697, 24.394], [3.934, 3.91, 19.675], [1.274, 1.25, 19.674], [11.164, 9.049, 20.376], [2.526, 7.573, 25.861], [6.025, 8.944, 24.388], [6.148, 3.837, 22.221], [4.39, 5.162, 18.208], [2.526, 5.132, 25.918], [9.457, 9.242, 22.306], [7.769, 2.283, 23.913], [2.388, 1.103, 21.944], [2.681, 5.28, 16.848], [5.714, 1.962, 16.169], [11.52, 0.71, 18.223], [11.462, 7.138, 17.247], [5.479, 9.994, 16.048], [2.142, -0.23, 17.857], [9.312, 7.626, 18.324], [4.284, 9.064, 20.509], [9.929, 5.228, 17.563], [9.782, 3.201, 16.556], [4.18, 9.247, 18.047], [7.563, 6.85, 20.174], [10.342, 6.524, 18.209], [5.092, 6.455, 19.884], [6.106, 0.542, 18.223], [6.162, 3.392, 16.758], [6.294, 0.566, 16.671], [11.215, 3.794, 20.307], [2.481, 6.786, 17.025], [5.034, 4.326, 16.378], [7.764, 4.233, 20.356], [10.14, 0.01, 18.181], [11.505, 1.911, 17.261], [5.923, 6.534, 22.24], [10.873, 6.362, 19.645], [6.416, 6.954, 19.148]]}, "run_times": ["melt and quench of 2 cells with the learned potential PET-MAD, 64 runs (170 atoms): 2,454 to 5,757 s each on 4 vCPUs (AMD EPYC, Intel Xeon).", "r²SCAN relaxation, 128 runs (170 atoms): 108 to 1,222 s each on 16 vCPUs (AMD EPYC, Intel Xeon).", "HSE06 single point, 4 runs (170 atoms): 408 to 921 s each on 16 vCPUs (AMD EPYC, Intel Xeon)."]}